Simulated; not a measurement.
{"formula": "SnS", "space_group": "P2_12_12_1", "property": "Bader charges", "method": {"name": "r²SCAN+rVV10, with Bader's analysis of the density", "program": "our DFT code", "known_error": "In our tests on over 100 crystals, our DFT code's and VASP's mean charges of an element differed by 0.01 e in the median, and by about 0.3 e at most, in perchlorates, where our DFT code's match a calculation with all the electrons."}, "notes": ["A Bader charge is not an oxidation state: in a salt it's usually smaller, and in an alloy it also counts how the atoms share the space.", "Our own script averages the atoms' charges, and gives any maximum of the density on a bond between two like atoms of a non-metal or metalloid to those atoms.", "The values leave out spin–orbit coupling.", "The remaining notes are on the crystal's structure and ground state.", "The gap in r²SCAN+rVV10 is typically 20 to 30% too narrow, by our tests."], "values": {"mean_charges_e": {"Sn": 1.02, "S": -1.02}, "mean_basin_volumes_Å3": {"Sn": 24.1, "S": 26.6}}, "structure": {"cell": {"a": 5.95, "b": 6.033, "c": 11.292}, "sites": [["Sn", "4a", 0.2139, 0.0031, 0.0282], ["Sn", "4a", 0.2376, 0.4336, 0.7246], ["S", "4a", 0.146, 0.405, 0.9539], ["S", "4a", 0.163, 0.1452, 0.2512]], "relaxed_in": "r²SCAN+rVV10", "starting_structure": "a calculated one from the Alexandria database"}, "ground_state": {"method": "r²SCAN+rVV10", "program": "our DFT code", "energy_above_hull_meV_per_atom": 24, "magnetic_order": "none"}, "notes_on_the_results": {"notes": ["The remaining notes are on the crystal's structure and ground state.", "The crystal lies 24 meV per atom above another structure of this formula, a measured one (COD 8104281) in space group Pnma."]}, "run_times": {"this_property": ["Our DFT code, r²SCAN+rVV10 single point with Bader charges (16 atoms, 100 k-points): 17 s on 16 vCPUs (AMD EPYC)."]}}